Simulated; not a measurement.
{"formula": "VPtB", "space_group": "Cmcm", "property": "Bader charges", "method": {"name": "r²SCAN, with Bader's analysis of the density", "program": "our DFT code", "known_error": "In our tests on over 100 crystals, our DFT code's and VASP's mean charges of an element differed by 0.01 e in the median, and by about 0.3 e at most, in perchlorates, where our DFT code's match a calculation with all the electrons."}, "notes": ["A Bader charge is not an oxidation state: in a salt it's usually smaller, and in an alloy it also counts how the atoms share the space.", "Our own script averages the atoms' charges, and gives any maximum of the density on a bond between two like atoms of a non-metal or metalloid to those atoms.", "Electrons between the atoms, as in an electride, count as an atom's unless the density has a maximum there.", "The values leave out spin–orbit coupling."], "values": {"mean_charges_e": {"V": 1.34, "Pt": -0.62, "B": -0.72}, "mean_basin_volumes_Å3": {"V": 8.2, "Pt": 17.6, "B": 7.7}}, "structure": {"cell": {"a": 3.122, "b": 14.714, "c": 2.924}, "sites": [["V", "4c", 0, 0.0786, 0.25], ["Pt", "4c", 0, 0.3146, 0.25], ["B", "4c", 0, 0.4693, 0.25]], "relaxed_in": "r²SCAN", "starting_structure": "a calculated one, made by putting other elements into a structure from the Materials Project or the Crystallography Open Database and relaxing it with the learned potential PET-OMat"}, "ground_state": {"method": "r²SCAN", "program": "our DFT code", "energy_above_hull_meV_per_atom": 38, "magnetic_order": "none"}, "run_times": {"this_property": ["Our DFT code, r²SCAN single point with Bader charges (6 atoms, 1,280 k-points): 21 s on 4 vCPUs (AMD EPYC)."]}}